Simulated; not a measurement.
{"formula": "MgSb", "space_group": "Pbca", "property": "electric field gradients and quadrupole couplings", "method": {"name": "r²SCAN+rVV10", "program": "dft", "known_error": "In our tests on 74 crystals, 83 quadrupole couplings of various elements lay typically 10% from the measured ones, and within 25% four times in five, though small ones can be far off."}, "notes": ["The gradients are for atoms at rest. Vzz is the tensor's principal value of largest size. A coupling is the size of eQVzz/h, for the isotope's tabulated quadrupole moment Q (Stone, IAEA, INDC(NDS)-0833, 2021).", "Spin–orbit coupling is left out, which can move the gradients at and beside Sb. In our tests it moved some heavy elements' by next to nothing, and Bi's in Bi₂Se₃ by over half.", "The remaining notes are on the crystal's structure and ground state.", "Without spin–orbit coupling, a narrow gap in r²SCAN+rVV10 of a compound of Sb, Te, Hg or Tl can be too wide as well as too narrow."], "values": {"sites": {"Mg": {"Vzz_1e21_V_per_m2": 0.74, "asymmetry": 0.28, "isotope": "25Mg", "quadrupole_coupling_size_MHz": 3.57, "highest_NQR_line_MHz": 1.06}, "Sb": {"Vzz_1e21_V_per_m2": 41.4, "asymmetry": 0.07, "Vzz_axis": "towards a neighbouring Sb", "isotope": "121Sb", "quadrupole_coupling_size_MHz": 543, "highest_NQR_line_MHz": 163}}}, "structure": {"cell": {"a": 6.42, "b": 8.471, "c": 7.898}, "sites": [["Mg", "8c", 0.0144, 0.1001, 0.1872], ["Sb", "8c", 0.167, 0.1069, 0.5499]], "relaxed_in": "r²SCAN+rVV10", "starting_structure": "a calculated one from the Alexandria database"}, "ground_state": {"method": "r²SCAN+rVV10", "program": "dft", "energy_above_hull_meV_per_atom": 48, "magnetic_order": "none"}, "notes_on_the_results": {"notes": ["Among the atoms of Sb, Vzz lies along 4 different directions.", "By Löwdin's projections, Sb's p orbital along the axis of Vzz holds 1.05 electrons, and the two across it 1.65 each on average. These counts move charge from anions to cations, so they compare only between sites with like neighbours, and to about 0.03 electron. In our tests such counts followed large changes of a gradient, but not always those of about 10%."]}, "run_times": {"this_property": ["r²SCAN+rVV10 single point with electric field gradients (16 atoms, 96 k-points): 11 s on 16 vCPUs (AMD EPYC).", "r²SCAN+rVV10 single point (16 atoms, 96 k-points): 13 s on 16 vCPUs (AMD EPYC).", "Together these used 6.4 vCPU-minutes."]}}